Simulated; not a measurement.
{"formula": "Rb2LiRhBr6", "space_group": "P-3m1", "property": "lattice thermal conductivity", "of": {"temperature_K": 300}, "method": {"name": "the phonons' Boltzmann equation with three-phonon, four-phonon and isotope scattering, and wave-like tunnelling between branches, on forces from r²SCAN+rVV10", "program": "The DFT code, phono3py 4.13 and FourPhonon 1.3, with our own scripts for the force constants", "known_error": "In our tests near 300 K, some in PBEsol, crystals that were too anharmonic for this method or had imaginary modes came out at 0.3 to 4 times the measured value."}, "notes": ["The crystal is taken as perfectly ordered, and any mixing of its elements on one kind of site, as in a solid solution, would usually lower the conductivity, and greatly if their masses differ widely.", "Wavevectors q are in the reciprocal axes of the conventional cell.", "The remaining notes are on the crystal's structure and ground state.", "The crystal lies 6 meV per atom above another structure of this formula, one from our own calculations in space group Pnnm.", "In our tests on compounds of Rh, Ir, Pd, Pt or Au with oxygen or a halogen, the gap in r²SCAN+rVV10 was typically 30 to 50% narrower than HSE06's, which may itself be too wide."], "caution": "Some of these results are doubtful; see the notes after them.", "structure": {"cell": {"a": 7.266, "c": 6.295}, "sites": [["Rb", "2d", "1/3", "2/3", 0.2701], ["Li", "1a", 0, 0, 0], ["Rh", "1b", 0, 0, 0.5], ["Br", "6i", 0.1623, 0.8377, 0.7295]], "relaxed_in": "r²SCAN+rVV10", "starting_structure": "a calculated one, made by putting other elements into a structure from the Materials Project or the Crystallography Open Database and relaxing it with the learned potential PET-OMat"}, "values": {"conductivity_W_per_m_K": null}, "ground_state": {"method": "r²SCAN+rVV10", "program": "dft", "energy_above_hull_meV_per_atom": 6, "magnetic_order": "none"}, "notes_on_the_results": {"notes": ["The conductivity isn't settled, since at 300 K the calculated widths of its phonons are on average 10.9% of their frequencies, and we trust this perturbation theory only up to 8%. The fitted force constants give no imaginary phonon.", "The solution itself came to 0.50 W/(m K), as a mean over directions. That and the figures below may be far off, and count as no values. In our tests, crystals that were too anharmonic mostly came out at 0.4 to 0.9 times their measured conductivities, but CuI at 4 times. The force constants were fitted to the forces in 96 randomly displaced supercells, with Born charges found by perturbation theory with r²SCAN.", "By direction, the solution came to 0.42 W/(m K) in the plane of a and b, and 0.67 along c.", "The heat capacity is 1.39 MJ/(m³ K). In displacements as large as classical thermal motion's, the cubic forces are 24% of the harmonic ones. The strongest bonds set that figure, which says little of a loosely held atom. Over all the modes, most of which carry little heat, the phonons' widths are on average 10.9% of their frequencies. Four-phonon collisions make 17% of the scattering of those that carry the heat.", "Half of the heat is carried by phonons below 24 cm⁻¹, and nine tenths below 63, in a spectrum that reaches 338 and whose widest gap runs from 268 to 304. Half is carried by free paths of over 7.1 nm, in modes that hold 1.3% of the heat capacity. Half is carried by phonons that are faster than 1.8 km/s, and half by those that live longer than 3.5 ps. These medians follow whichever modes still carry the heat, so more scattering can raise them.", "By frequency, in steps of 20 cm⁻¹ from zero, the shares of the heat are 45, 37, 7, 2, 1, 2 and 1%, with 5% above 140. By branch, counted from the lowest at each wavevector, the first 6 carry 35, 29, 21, 2, 1 and 2%, and the other 24 together 12%.", "These are the 8 modes with the largest shares of the heat on this mesh of 891 wavevectors, each with its number of equivalent wavevectors, its frequency, speed and lifetime, and their joint share: branch 2 at q = (1/9, 0, 0), ×6, 10 cm⁻¹, 1.7 km/s, 34 ps, 4.4%; branch 2 at q = (0, 1/9, 1/11), ×6, 13 cm⁻¹, 2.2 km/s, 14 ps, 2.8%; branch 3 at q = (0, 1/9, 1/11), ×6, 17 cm⁻¹, 2.6 km/s, 10 ps, 2.7%; branch 3 at q = (1/9, 0, 1/11), ×6, 18 cm⁻¹, 2.7 km/s, 9.7 ps, 2.7%; branch 1 at q = (1/9, 1/9, 1/11), ×12, 14 cm⁻¹, 2.4 km/s, 6.5 ps, 2.3%; branch 2 at q = (1/9, 0, 1/11), ×6, 13 cm⁻¹, 2.2 km/s, 11 ps, 2.2%; branch 3 at q = (1/9, 0, 0), ×6, 17 cm⁻¹, 2.9 km/s, 5.8 ps, 2.2%; branch 3 at q = (0, 0, 1/11), ×2, 13 cm⁻¹, 2.6 km/s, 24 ps, 2.1%. The modes nearest Γ also stand for the longer waves that the mesh misses, so their shares, and those of the lowest frequencies, depend on the mesh. The four-phonon rates are sampled at random, so the lifetime and share of a mode that is scattered mostly that way can be far off.", "It would be 19% higher without four-phonon scattering, the same with one isotope of each element, and 2% lower by relaxation times, which treat every collision as resisting the flow. Tunnelling between modes gives 22% of it, or 0.11 W/(m K), which is left out of the shares of the heat above. Our own correction for the longest sound waves, which phono3py's mesh samples poorly, gives 8% of the conductivity. In grains of 100 nm, whose walls scatter every phonon, it is 0.46 W/(m K), or 92% as much. That includes 0.11 W/(m K) of tunnelling, which was calculated again with the walls' scattering added to the modes' widths. Of the heat in those grains, tunnelling aside, half is carried below 26 cm⁻¹ and nine tenths below 71, and the lowest three branches carry 82%. With tunnelling, the conductivity within such a grain is 0.38 W/(m K) along a, 0.38 along b and 0.62 along c. Tunnelling isn't calculated again for the mean values without four-phonon scattering and with one isotope of each element, but is held at 0.11 W/(m K).", "By the fitted force constants, the lowest optical mode at Γ is 33 cm⁻¹, moving the atoms mostly perpendicular to c, with 100% of its kinetic energy on Br; and the lowest mode of the waves that double the cell, at M, is 7 cm⁻¹, moving the atoms mostly along c, with 77% of its kinetic energy on Br and 17% on Rh. Under 40 cm⁻¹ the fit can be off by tens of cm⁻¹, and can hide a weak instability. A mode can be low because its atoms are heavy, so these shares needn't show which atom is held most loosely.", "At 300 K its phonons are strongly damped. Heat then also shifts their frequencies, which is left out, and can change the value by a third or more.", "In its harmonic spectrum, by frozen waves, a mode at Γ or on the zone's boundary is too soft, beside the calculation's noise, to be sure of its frequency or that it's real."]}, "run_times": {"this_property": ["Drawing of randomly displaced supercells: 1 s on 4 vCPUs (Intel Xeon).", "r²SCAN+rVV10 single point, 100 runs: from 5 s (40 atoms, 6 k-points) to 33 s (50 atoms, 2×2×2 k-mesh) on 16 vCPUs, summing to 26 min.", "r²SCAN DFPT permittivity and Born charges with their ground state (10 atoms, 80 k-points, further k-points of its own for the field's response): 20 s on 16 vCPUs (Intel Xeon).", "phono3py and FourPhonon, phonon Boltzmann transport with three-phonon scattering and randomly sampled four-phonon processes, after a fit of force constants to given forces (10 atoms, 891 three-phonon q-points): 3.6 min on 16 vCPUs (AMD EPYC).", "Together these used 7.9 vCPU-hours."]}}